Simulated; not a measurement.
{"material": "amorphous La₆₁Si₃₉ oxide", "nominal_atomic_percent": {"La": 22.63, "O": 62.89, "Si": 14.47}, "how_its_cells_were_made": "The learned potential PET-MAD-S 1.6 cooled 6 melts of about 97 atoms (starting temperature 3800 to 4200 K) at 84 to 92 K/ps, with its pressure corrected to DFT's, to 45% of their starting temperature, and then to 300 K in a few ps. VASP, in r²SCAN+rVV10 without spin, then relaxed each glass's atoms and volume at 0 K. Springs kept the hot anions from pairing. So fast a quench leaves more disorder than a real glass has, and the composition may really crystallise or unmix.", "cell": "Number 3 of 6. One cell's values scatter about the glass's.", "atoms_in_the_cell": {"La": 22, "O": 61, "Si": 14}, "structure": {"method": "A learned potential's quench, last relaxed in r²SCAN+rVV10 by our DFT code.", "cubic_cell_side_angstrom": 11.307, "positions_angstrom": {"La": [[9.33, 5.02, 2.6], [11.05, 2.24, 11.24], [2.21, 0.24, 8.99], [2.43, 1.39, 2.5], [7.37, 8.54, 0.99], [9.49, 10.8, 6.65], [6.88, 0.83, 4.53], [1.72, 10.02, 5.18], [8.58, 3.2, 7.43], [10.89, 2.28, 4.63], [6.31, 7.8, 4.6], [4.08, 8.64, 10.32], [10.15, 10.77, 2.59], [6.34, 0.08, 9.16], [10.03, 6.15, 10.02], [4.76, 4.88, 2.63], [10.31, 10.03, 10.1], [5.51, 5.07, 8.1], [10.93, 6.18, 6.53], [3.33, 2.56, 6.03], [7.55, 8.07, 8.3], [3.38, 6.88, 6.14]], "O": [[0.94, 5.84, 8.98], [0.51, 10.29, 7.41], [6.35, 9.25, 10.44], [8.55, 8.65, 3.19], [1.58, 5.85, 4.96], [4.14, 10.82, 9.89], [5.62, 9.07, 2.54], [5.86, 3.06, 4.17], [10.67, 9.28, 4.67], [0.07, 1.46, 2.31], [8.22, 5.89, 0.68], [8.56, 3.37, 4.59], [1.29, 10.32, 2.89], [6.19, 4.21, 0.25], [10.66, 8.13, 8.41], [7.73, 0.57, 2.33], [10.53, 1.62, 7.07], [5.8, 9.66, 7.82], [7.66, 1.12, 6.75], [7.12, 5.34, 3.67], [1.74, 2.34, 7.86], [4.66, 2.57, 10.18], [6.72, 6.27, 9.85], [1.77, 9.05, 9.27], [5.79, 10.14, 5.29], [6.83, 4.31, 6.28], [5.83, 7.04, 6.89], [2.73, 4.31, 10.3], [5.71, 6.64, 0.98], [4.1, 11.24, 3.06], [0.08, 0.71, 9.74], [2.19, 1.82, 11.09], [0.11, 4.28, 3.44], [1.3, 7.9, 6.73], [4.61, 6.3, 4.28], [3.44, 8.81, 4.04], [11.21, 5.59, 0.86], [3.75, 4.57, 6.83], [3.73, 3.17, 1.29], [2.19, 6.66, 11.21], [8.49, 8.43, 5.87], [6.81, 1.6, 0.07], [0.97, 7.83, 1.91], [9.85, 6.67, 4.4], [4.58, 0.6, 6.95], [9.07, 5.7, 7.98], [9.1, 8.17, 10.75], [9.4, 0.47, 4.5], [0.61, 10.01, 0.52], [2.67, 3.61, 3.9], [2.16, 5.55, 2.32], [10.66, 3.34, 9.08], [1.7, 1.13, 4.88], [9.24, 0.43, 0.29], [3.18, 9.31, 1.4], [8.42, 10.28, 8.64], [6.97, 3.11, 9.22], [3.48, 9.52, 6.69], [3.59, 6.51, 9.02], [8.87, 2.87, 1.22], [11.29, 3.88, 6.56]], "Si": [[1.53, 9.34, 1.63], [2.32, 5.81, 9.77], [9.43, 8.23, 4.52], [6.72, 5.76, 0.07], [1.61, 4.84, 3.73], [1.26, 6.38, 1.23], [4.88, 10.31, 6.64], [7.07, 4.06, 4.7], [6.2, 2.9, 10.61], [0.19, 2.78, 7.78], [8.16, 1.43, 1.05], [4.14, 9.62, 2.84], [3.3, 2.99, 11.06], [0.81, 8.77, 8.0]]}}, "density": {"method": "The volume that VASP's r²SCAN+rVV10 gave after the learned potential's quench.", "known_error": "It was 4% from the measured density (root mean square) in 45 oxide glasses and dense films.", "g_per_cm3": 5.08}, "thermal_conductivity": {"method": "Calculated by the harmonic theory of Allen and Feldman, in r²SCAN+rVV10 without spin, by our plane-wave PAW DFT code. That relaxed the cell's atoms again at its volume, to 0.003 eV/Å, and found its force constants by perturbation theory, at 500 eV and Γ. They were interpolated to 4×4×4 wavevectors, with the long-ranged forces of the Born charges. A mode's diffusivity sums its couplings to the others by the heat flux, and we gave that sum's delta function a Gaussian's standard deviation of 1.1 meV, which is four spacings of the lower half of the modes. The modes have Bose–Einstein statistics, and the structure is frozen at every temperature. Anharmonicity, the long free paths of sound waves, any electrons' heat and a film's interfaces are left out.", "known_error": "It usually reads low, and it failed its check on films. For about 55 bulk oxide glasses at room temperature, it gave a median 0.8 of the measured value, and 0.65 to 1.1 for eight in ten. About a quarter of those were measured as diffusivities, which we multiplied by our own heat capacities. For 19 oxide and nitride films the median was 0.8 too, but that range was 0.5 to 1.6, and it predicted the changes between one laboratory's films no better than assuming none. In–Zn and In–Ga–Zn oxides read 0.45 to 0.75, and no oxide of Hf or Zr could be checked. Other temperatures are nearly unchecked, and the cold values can be much lower still, as Si₃N₄'s was at 100 K.", "cautions": ["Some of these results are doubtful; see the notes after them."], "at_300_k_w_per_m_k": 0.682, "along_x_y_and_z_at_300_k_w_per_m_k": [0.671, 0.699, 0.675], "by_temperature_w_per_m_k": {"100 K": 0.398, "150 K": 0.514, "200 K": 0.591, "250 K": 0.645, "300 K": 0.682, "400 K": 0.729, "500 K": 0.756, "600 K": 0.772}, "notes_on_the_results": {"cautions": ["In this cell, some interpolated modes away from Γ are imaginary, and are left out."]}}, "dielectric_response": {"method": "Perturbation theory in r²SCAN+rVV10 by our DFT code, on a shifted 2×2×2 mesh, with the ions' part from the harmonic modes at Γ. One soft mode can dominate that part in a cell.", "known_error": "These weren't themselves checked against measurements. In 356 oxide cells both constants were a median 2% above those of a method in VASP, whose static constant erred by about 25% against measured oxides. That one was 1.6 to 1.8 times too high for five of nine films with much La or Zr, and only 0.4 to 0.6 of the four highest measured constants, those of Nb₂O₅, SrTa₂O₆, LaLuO₃ and a bismuth borate.", "electronic_dielectric_constant": 3.51, "static_dielectric_constant": 18.4, "mean_born_charges_e": {"La": 4.03, "O": -2.2, "Si": 3.24}}, "run_times": ["r²SCAN+rVV10 relaxation, perturbation theory with a field and Allen–Feldman sums in our DFT code (97 atoms): 545 s on 16 vCPUs (AMD EPYC)."]}